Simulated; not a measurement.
{"formula": "YAl3(BO3)4", "space_group": "R32", "property": "relaxed structure and ground state", "method": {"name": "rev-vdW-DF2", "program": "VASP 6.6.1", "in_general": "The crystal is relaxed with density functional theory in VASP, a plane-wave PAW code, using rev-vdW-DF2, a nonlocal van der Waals functional, with spin. DFT starts from a learned potential's guess (PET-MAD or PET-OMat) where that lies near the starting structure, and from the starting structure too where the guess goes far. A few collinear magnetic orders are tried wherever a moment survives, and the relaxation keeps the starting symmetry unless such an order lowers it. All this is at 0 K, for perfectly ordered crystals, without zero-point energy, spin–orbit coupling or a Hubbard U. VASP gives the energies, forces and stresses, and our own optimiser moves the atoms and the cell, with the stress corrected for the finite cutoff."}, "values": {"volume_Å3_per_atom": 9.11, "density_g_per_cm3": 3.69, "formation_energy_eV_per_atom": -3.004, "band_gap_eV": 5.43, "least_direct_gap_eV": 5.5, "magnetic_order": "none"}, "structure": {"cell": {"a": 9.333, "c": 7.243}, "sites": [["Y", "3a", 0, 0, 0], ["Al", "9d", 0.4447, 0, 0], ["B", "3b", 0, 0, 0.5], ["B", "9e", 0.5566, 0, 0.5], ["O", "9e", 0.1488, 0, 0.5], ["O", "9e", 0.4082, 0, 0.5], ["O", "18f", 0.0327, 0.8164, 0.1876]], "relaxed_in": "rev-vdW-DF2", "starting_structure": "a calculated one from the Materials Project", "before_relaxation": {"space_group": "R32", "cell": {"a": 9.365, "c": 7.312}, "sites": [["Y", "3a", 0, 0, 0], ["Al", "9d", 0.4448, 0, 0], ["B", "3b", 0, 0, 0.5], ["B", "9e", 0.5565, 0, 0.5], ["O", "9e", 0.1486, 0, 0.5], ["O", "9e", 0.4082, 0, 0.5], ["O", "18f", 0.0324, 0.8159, 0.1882]]}}, "notes_on_the_results": {"notes": ["Relaxed YAl₃(BO₃)₄: space group R32, 20 atoms in the primitive cell, 9.11 Å³ per atom, 3.69 g/cm³", "Neighbours: Y has 6 O at 2.32 Å [distorted YO₆ trigonal prism; 6 more O at 3.07 Å]. Al has 6 O (2 at 1.87, 2 at 1.93 and 2 at 1.94 Å) [AlO₆ octahedron, angles 78 to 99°]. B1 and B2 have 3 O at 1.37 to 1.39 Å. O1 and O2 have 1 B at 1.38 to 1.39 Å and 2 Al at 1.93 to 1.94 Å. O3 has 1 B at 1.37 Å, 1 Al at 1.87 Å (B–O–Al 134°) and 1 Y at 2.32 Å. The shortest Al–Al distance is 3.01 Å and Y–Al 3.65 Å.", "Formation energy: −3.004 eV per atom, from hcp Y (space group P6_3/mmc), fcc Al (space group Fm-3m), α-rhombohedral B (space group R-3m) and O₂ molecules.", "Magnetism: no moments survive from a start with parallel spins.", "Band gap (rev-vdW-DF2): 5.43 eV, indirect, from the zone-boundary point k = (0, 1, 0.5) to a point near k = (0.03, 0, 0.58). The least direct gap is 5.50 eV, at a point near k = (0.19, 0.05, 0.57). Here k is in the reciprocal axes of the conventional cell."]}, "run_times": {"this_calculation": ["VASP, rev-vdW-DF2 single point, 2 runs (20 atoms): 40 s (3×3×3 k-mesh, spin-polarised, light settings) and 40 s (5×5×5 k-mesh) on 32 vCPUs.", "The learned potential PET-OMat, finite-difference Hessian to precondition DFT's relaxation (20 atoms): 9 s on 4 vCPUs (Intel Xeon).", "VASP, rev-vdW-DF2 relaxation (20 atoms, 3×3×3 k-mesh, 3 steps): 66 s on 32 vCPUs (AMD EPYC).", "VASP, rev-vdW-DF2 single point with band energies (20 atoms, 4×4×4 k-mesh, bands at 134 k-points): 1.8 min on 32 vCPUs (Intel Xeon).", "Together these used 2.3 vCPU-hours."]}}